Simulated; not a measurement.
{"formula": "Na2SrHgBr6", "space_group": "R3", "property": "effective masses", "method": {"name": "r²SCAN+rVV10 without spin–orbit coupling or phonons, as the bare bands' conductivity masses, averaged over each edge's carriers at 300 K", "program": "The DFT code and BoltzTraP2 26.3.1", "known_error": "We have no test on bands as narrow as its holes', whose masses depend strongly on the functional, and whose real carriers often hop as small polarons, while in our tests the electrons' masses of 12 semiconductors were 8% off HSE06's."}, "notes": ["A carrier's mass is the harmonic mean over directions.", "The distance to the next band is the least at one k-point, among the states within 0.1 eV of the edge.", "A density-of-states mass gives the effective density of states at 300 K, and can lie under the conductivity mass where a band isn't parabolic.", "Spin–orbit coupling on its heavy atoms can change the masses markedly.", "Coordinates of k are in the reciprocal axes of the conventional cell.", "The remaining notes are on the crystal's structure and ground state.", "The gap of a halide in r²SCAN+rVV10 is typically 25 to 35% too narrow, by our tests."], "structure": {"cell": {"a": 7.338, "c": 19.848}, "sites": [["Na", "3a", 0, 0, 0], ["Na", "3a", 0, 0, 0.4978], ["Sr", "3a", 0, 0, 0.1964], ["Hg", "3a", 0, 0, 0.6937], ["Br", "9b", 0.0131, 0.7079, 0.5989], ["Br", "9b", 0.0202, 0.3419, 0.7612]], "relaxed_in": "r²SCAN+rVV10", "starting_structure": "a calculated one from the Alexandria database"}, "values": {"electron_mass_mₑ": 0.76, "electron_masses_by_direction_mₑ": {"in the ab plane": 0.77, "along c": 0.75}, "electron_density_of_states_mass_mₑ": 0.68, "effective_density_of_conduction_states_at_300_K_per_cm3": 1.4e+19, "conduction_bottom_at": "Γ", "distance_to_the_next_conduction_band_eV": 3.03, "hole_mass_mₑ": 7.7, "hole_masses_by_direction_mₑ": {"in the ab plane": 8.0, "along c": 7.0}, "hole_density_of_states_mass_mₑ": 17, "effective_density_of_valence_states_at_300_K_per_cm3": 1.7e+21, "valence_top_at": "near k = (0.16, 0.21, 0.16)", "distance_to_the_next_valence_band_eV": 0.0}, "ground_state": {"method": "r²SCAN+rVV10", "program": "dft", "energy_above_hull_meV_per_atom": 56, "magnetic_order": "none"}, "run_times": {"this_property": ["r²SCAN+rVV10 single point with band energies, 2 runs (10 atoms, 3×3×3 k-mesh): 17 s (bands at 1 k-point) and 24 s (bands at 40 k-points) on 4 vCPUs (Intel Xeon).", "r²SCAN+rVV10 single point with band energies, 4 runs (10 atoms, 3×3×3 k-mesh): from 10 s (bands at 129 k-points) to 33 s (bands at 320 k-points) on 16 vCPUs (Intel Xeon), summing to 94 s.", "BoltzTraP2, band interpolation and Boltzmann transport (10 atoms, 6 bands, 409 irreducible k-points): 6 s on 4 vCPUs (AMD EPYC).", "Together these used 28 vCPU-minutes."]}}